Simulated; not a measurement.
{"formula": "Ca3SbBO3", "space_group": "P6_3/mmc", "property": "point defect", "of": {"defect": "F on O's site"}, "method": {"name": "r²SCAN supercell at one k-point, searched from several starting structures in PBEsol, corrected for its size, and set against HSE06's band edges", "program": "VASP 6.6.1, with our DFT code for the band edges and the permittivity, and pydefect 0.10.1 for the correction"}, "notes": ["Charges from +1 to −1 were calculated, in a supercell of 64 atoms whose images lie 10.3 Å apart. There, at one mean-value k-point, away from Γ, VASP relaxed ten defect structures with PBEsol, and then, with r²SCAN, the best at each charge that the defect held. A relaxation stops, often at its first step in the second functional, once it is predicted to gain under 4 meV more in the first or 8 meV in the second, and that gain is counted. One that runs out of steps may have up to 50 meV left. The size correction (after Kumagai and Oba) uses a static permittivity of 10.0 to 13.8 by axis.", "F₂ and O₂ are taken as no richer than at 1000 K and 1 bar, and all else is at 0 K.", "The remaining notes are on the crystal's structure and ground state.", "The gap in r²SCAN is typically 20 to 30% too narrow, by our tests.", "With spin–orbit coupling a gap in r²SCAN is usually too narrow, so it needn't be nearer the real one than the gap without."], "caution": "Some of these results are doubtful; see the notes after them.", "values": {"host_band_gap_eV": 2.89, "stable_charges": [1, -1], "further_charges_may_be_stable": true, "transition_levels": [{"charges": "+1/-1", "above_valence_band_eV": 2.38, "below_conduction_band_eV": 0.52}], "formation_energy_with_fermi_level_at_valence_band_top_eV": {"+1": 0.24, "0": 2.71, "-1": 4.99}, "formation_energy_with_fermi_level_in_mid_gap_eV": 1.68, "growth_for_these_energies": {"favours_the_defect": "most", "chemical_potentials_from_elements_at_0_K_eV": {"F": -5.43, "O": -4.88}, "in_equilibrium_with": ["solid CaB₆ from the Materials Project", "solid Ca₄Sb₂O from the Materials Project", "solid CaF₂ from the Materials Project", "solid Ca₅Sb₄ (structure by analogy)"]}, "capture_of_a_carrier": {"charge_before": -1, "captures": "hole", "zero_phonon_line_eV": 2.28, "relaxation_energy_eV": 0.9, "mean_phonon_energy_meV": 68, "huang_rhys_factor": 13.2, "classical_barrier_to_nonradiative_capture_eV": 0.53, "emission_peak_if_radiative_eV": 1.38, "emission_width_at_300_K_eV": 0.62}}, "structure": {"cell": {"a": 5.132, "c": 12.781}, "sites": [["Ca", "2b", 0, 0, 0.25], ["Ca", "4f", "1/3", "2/3", 0.6135], ["Sb", "2a", 0, 0, 0], ["B", "2c", "1/3", "2/3", 0.25], ["O", "6h", 0.4879, 0.9758, 0.25]], "relaxed_in": "r²SCAN", "starting_structure": "a calculated one, made by putting other elements into a structure from the Materials Project or the Crystallography Open Database and relaxing it with the learned potential PET-OMat"}, "ground_state": {"method": "r²SCAN", "program": "our DFT code", "energy_above_hull_meV_per_atom": 0, "magnetic_order": "none"}, "notes_on_the_results": {"notes": ["Aligned by the mean electrostatic potential, HSE06's valence-band top lies 0.21 eV below r²SCAN's, and its conduction-band bottom 0.16 eV above r²SCAN's, whose gap is 2.53 eV with the supercell's settings. These values leave out spin–orbit coupling, which narrows the ground state's gap by 0.16 eV. Unless it is said below, a deep level stays put while those edges move, so its depth changes by that edge's shift.", "The level (+1/−1) takes more than one electron at once, but there the charge 0 lies 0.10 eV higher, so near that a negative U isn't shown.", "At a charge of +1, it has 1 B at 1.46 Å, where O had 1 B at 1.37 Å. At a charge of −1, it has 3 Ca at 2.20 to 2.31 Å, 1 B at 2.24 Å and 4 O at 2.56 to 2.66 Å, where O had 1 B at 1.37 Å, 2 Ca at 2.36 Å and 4 O at 2.38 to 2.75 Å, and lies 0.5 Å off the site, and one B atom has moved 0.8 Å away from the defect's site.", "At a charge of −1 the defect can capture a hole from the valence-band top, which frees 2.28 eV. The atoms then move, by 3.5 amu^½ Å in mass-weighted distance, and give 0.90 eV to phonons, so the emission peaks at 1.38 eV. Of that relaxation, 0.18 eV is the correction for the cell's size, mostly for the ions' polarisation beyond it. The motion and its forces are only those within the cell. By the forces that set off that motion, the phonons' mean energy is 68 meV, and so the Huang–Rhys factor is 13. That makes the band 0.58 eV wide at half its height in the cold, and 0.62 eV at 300 K. The two states' parabolas cross 0.53 eV up, which is the classical barrier to capture without light. Any error in HSE06's gap passes into these energies. This capture is at the level (0/−1), 2.28 eV above the valence-band top and 0.62 eV below the conduction-band bottom. That isn't among the levels above, since the state at a charge of 0 misses being stable by 0.10 eV where it comes nearest. In that state, with one unpaired electron and 48% of the atoms' spin on one B, it has 1 B at 1.62 Å and 2 Ca at 2.38 to 2.45 Å, where O had 1 B at 1.37 Å and 2 Ca at 2.36 Å. Stiff modes rule the phonons' mean energy, so the Huang–Rhys factor is a lower bound. The hole is taken from its band's edge, though by this method it first traps itself in this crystal, by perhaps 0.22 eV, which would lower the zero-phonon line by as much. In our tests in GaN, this method's emission peaks were 0.15 to 0.9 eV too low.", "Only the nearest neighbours are listed, so longer bonds may be left out. HSE06 often makes so wide a gap too narrow, by a few tenths of an eV or, in the widest, by over 2 eV, so levels may lie further from one edge or both than is given, and one just inside the true gap may be missed. The edges' error also passes into the formation energies of charged states, and of those with a shallow or localised carrier."], "on_the_method": {"known_error": "Twenty donors' levels were 0.15 eV from measured ones on average, but the seven deeper than 0.1 eV were 0.4 off and the worst 1.4; formation energies were 0.5 eV off for Schottky and Frenkel pairs, nearly all in halides, and a like calculation of neutral oxygen vacancies was 0.8 eV off."}}, "run_times": {"this_property": ["Our DFT code, r²SCAN single point (16 atoms, 50 k-points): 10 s on 4 vCPUs (Intel Xeon).", "Our DFT code, HSE06 single point with band energies (16 atoms, 50 k-points, bands at 1 k-point): 49 s on 16 vCPUs (Intel Xeon).", "Our DFT code, r²SCAN single point with band energies (16 atoms, 108 k-points, bands at 4 k-points): 16 s on 4 vCPUs (Intel Xeon).", "Our DFT code, r²SCAN DFPT Γ-point phonons, permittivity and Born charges with their ground state (16 atoms, 81 k-points, further k-points of its own for the field's response): 46 s on 16 vCPUs (AMD EPYC).", "pydefect, finite-size charge corrections, 13 runs: 2 to 3 s each on 4 vCPUs (Intel Xeon), summing to 31 s.", "Its runs, timed or not, include those on the perfect crystal, and any on an element, but not those behind its hull of competing phases."]}}